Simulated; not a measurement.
{"formula": "BaHgS2", "space_group": "Pmc2_1", "property": "relaxed structure and ground state", "method": {"name": "B3LYP", "program": "dft", "in_general": "The crystal is relaxed with density functional theory in a plane-wave PAW code, using B3LYP, a hybrid functional that was fitted to molecules, with a fifth of exact exchange, with spin. DFT starts from a learned potential's guess (PET-MAD or PET-OMat) where that lies near the starting structure, and from the starting structure too where the guess goes far. A few collinear magnetic orders are tried wherever a moment survives, and the relaxation keeps the starting symmetry unless such an order lowers it. All this is at 0 K, for perfectly ordered crystals, without zero-point energy, spin–orbit coupling, a Hubbard U or long-range dispersion forces. Here r²SCAN relaxes each crystal first and searches its magnetic orders. B3LYP then relaxes it again on a coarser k-mesh, and its energy is corrected to the usual mesh by the change that r²SCAN shows between the two. In HSE06, where we tested it, that leaves an error of about 2 meV per atom in an insulator, and up to 20 in a metal. Where both functionals give a crystal no moments and a gap of over 0.15 eV, and r²SCAN shows that the coarser mesh displaces its structure, that is corrected in the same way."}, "values": {"volume_Å3_per_atom": 30.21, "density_g_per_cm3": 5.52, "formation_energy_eV_per_atom": -1.323, "band_gap_eV": 2.3, "least_direct_gap_eV": 2.35, "magnetic_order": "none"}, "structure": {"cell": {"a": 4.316, "b": 14.833, "c": 7.551}, "sites": [["Ba", "2a", 0, 0.1008, 0], ["Ba", "2a", 0, 0.3884, 0.3337], ["Hg", "2b", 0.5, 0.1418, 0.5012], ["Hg", "2b", 0.5, 0.3549, 0.8474], ["S", "2a", 0, 0.2194, 0.6116], ["S", "2b", 0.5, 0.0174, 0.2784], ["S", "2b", 0.5, 0.2646, 0.106], ["S", "2b", 0.5, 0.467, 0.6239]], "relaxed_in": "B3LYP", "starting_structure": "a measured one from the Crystallography Open Database", "before_relaxation": {"space_group": "Pmc2_1", "cell": {"a": 4.217, "b": 14.409, "c": 7.335}, "sites": [["Ba", "2a", 0, 0.102, 0], ["Ba", "2a", 0, 0.391, 0.3233], ["Hg", "2b", 0.5, 0.1409, 0.5019], ["Hg", "2b", 0.5, 0.351, 0.8359], ["S", "2a", 0, 0.222, 0.6129], ["S", "2b", 0.5, 0.0164, 0.2757], ["S", "2b", 0.5, 0.2628, 0.1047], ["S", "2b", 0.5, 0.4682, 0.6138]]}}, "measured": ["Measured at an unlisted temperature: a = 4.217 Å, b = 14.409 Å and c = 7.335 Å (Wu et al., Inorganic Chemistry, 2015; COD 4342638). The relaxed volume is 8.5% larger. In the measured cell, the relaxed fractional coordinates put every atom within 0.08 Å of its measured place."], "notes_on_the_results": {"notes": ["Relaxed BaHgS₂: space group Pmc2_1, 16 atoms in the primitive cell, 30.21 Å³ per atom, 5.52 g/cm³", "Neighbours: Ba1 has 7 S at 3.25 to 3.42 Å. Ba2 has 7 S at 3.27 to 3.43 Å. Hg1 has 4 S (1 at 2.50, 2 at 2.58 and 1 at 3.16 Å) [HgS₃ trigonal plane; 1 more S at 3.50 Å]. Hg2 has 2 S at 2.37 Å (170° apart) [3 more S at 3.37 to 3.44 Å]. S1 has 2 Hg at 2.58 Å (113° apart) and 2 Ba at 3.27 and 3.42 Å. S2 has 2 Hg at 2.50 and 3.16 Å and 4 Ba (2 at 3.25 and 2 at 3.26 Å). S3 and S4 have 1 Hg at 2.37 Å and 4 Ba at 3.29 to 3.43 Å.", "Formation energy: −1.323 eV per atom, from bcc Ba (space group Im-3m), solid Hg (space group R-3m) and orthorhombic S₈ (space group Fddd).", "Magnetism: no moments.", "r²SCAN had relaxed the crystal to 28.45 Å³ per atom.", "Band gap (B3LYP): 2.30 eV, indirect, from a point near k = (0.05, 0, 0) to the zone-boundary point k = (0, 0.5, 0). At their nearest, the two edges' k-points lie 0.22 Å⁻¹ apart. The least direct gap is 2.35 eV, at the zone-boundary point k = (0, 0.5, 0). On this structure r²SCAN's gap is 1.47 eV, and its least direct gap is 1.51 eV. Here k is in the reciprocal axes of the conventional cell."]}, "run_times": {"this_calculation": ["r²SCAN single point, 4 runs (16 atoms): from 16 s (18 k-points) to 39 s (96 k-points) on 4 vCPUs, summing to 1.7 min.", "r²SCAN relaxation (16 atoms, 24 k-points, 5 steps): 22 s on 4 vCPUs (AMD EPYC).", "B3LYP relaxation (16 atoms, 18 k-points, 7 steps): 74 s on 16 vCPUs (AMD EPYC).", "r²SCAN single point with band energies (16 atoms, 24 k-points, bands at 44 k-points): 20 s on 16 vCPUs (AMD EPYC).", "r²SCAN single point with band energies, 2 runs (16 atoms, 24 k-points): 19 s (bands at 7 k-points) and 21 s (bands at 8 k-points) on 4 vCPUs (AMD EPYC).", "B3LYP single point with band energies (16 atoms, 30 k-points, bands at 2 k-points): 37 s on 32 vCPUs (Intel Xeon).", "Together these used 56 vCPU-minutes."]}}